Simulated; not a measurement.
{"step": "CH3NC(CH3)NCH2* → CH3NC(CH3)NCH* + H*", "face": "Ir(111)", "about": "Part of a network of reactions for the thermal atomic layer deposition of Ir on itself. The slab was cut from the crystal at rev-vdW-DF2's lattice (a = 3.859 Å), and is 11.1 Å thick, with its lowest 67% of atoms held. In rev-vdW-DF2's tests of this slab with Cl, CO and an adatom, a finer k-mesh than the energies' moved an energy of adsorption by up to 0.02 eV (1.0%), a wider cell (where the site was the same) by 0.05 eV (2.3%), and more held layers by 0.06 eV (2.9%), where the percentages are of those energies' mean size.", "method": "Plane-wave PAW DFT in our DFT code. rev-vdW-DF2 made the structures and vibrations, from starts that learned potentials proposed, and r²SCAN+rVV10, optB88-vdW and RPBE are single points on those structures. optB88-vdW is close kin to rev-vdW-DF2, so their agreement shows little, and RPBE has no dispersion, so it binds large fragments too weakly. A star marks what is adsorbed. Each fragment is alone in its cell on a clean face, where a film that grows is crowded and rough. Energies are electronic, with no zero-point energy unless they say so. The slab is Ir96, with its lowest 64 atoms held, in a cell of 1.03 nm² by 30 Å, with a dipole correction. Its k-mesh is 2×2 shifted for structures and 3×3 shifted for energies, which are extrapolated from a Gaussian smearing of 0.2 eV. Each energy had a search for lower electronic states. rev-vdW-DF2's also tested for a magnet, and the other methods have spin only where it found one. Wavenumbers are with the slab held still, so by the reduced mass the stretch of a bond to one of its atoms is too low, by up to about half where that atom is much the lighter. Reactants and products are each at their lowest found, and apart, from runs that aren't among those timed here. Free molecules and solids were relaxed in rev-vdW-DF2 too, in cells and meshes of their own, and each method has one cutoff for them and the slab. Atoms count as bonded within 1.22 times the sum of their covalent radii plus 0.1 Å, and hollows of different stacking aren't told apart.", "search": "The learned potential PET-MAD began 18 scans and 40 guesses with the bonds half made, and refined the lowest, which it also tried at 24 other places. Another learned potential climbed from 32 copies of the lowest tops. DFT tried 2 of the lowest paths, and a lower one may exist. Moves between sites and conformers are taken to be faster than the step. One calculator jumped between all these structures, which is the likely cause of any warning on its trajectory's energy.", "known_errors": ["Against 15 barriers of small molecules on Ru, Rh, Ir and NiAl, derived from measurements (three are those of functionals that match molecular beams, one of them RPBE), the mean absolute error was 0.41 eV (46% of the mean size) in rev-vdW-DF2, 0.50 (55%) in r²SCAN+rVV10, 0.35 (39%) in optB88-vdW and 0.16 (18%) in RPBE. On average rev-vdW-DF2 put the 7 from the gas 0.56 eV (77%) too low, the 5 splittings on the surface 0.29 eV (31%) too low and the 3 recombinations 0.28 eV (22%) too high. In rev-vdW-DF2, 29 differences between them of over 0.2 eV (0.87 on average) were 58% off, and 86% had the right sign. So rev-vdW-DF2 missed our pass mark (0.2 eV and 25%, with differences under 50% off and 85% right in sign). RPBE met it. Trends between faces are barely tested. No measured case had a halogen, a precursor or a large ligand, or was on Mo or a silicide.", "A random 162 steps were searched again on PET-MAD alone, about three times as hard and from another seed. In rev-vdW-DF2 its top was over 0.1 eV lower (about 14% of a typical barrier) in 24, and that much higher in 11. Only 10 of the lower ones were converged saddles that lead to the products, and those were at most 0.5 eV lower.", "As a test of the program alone, VASP made r²SCAN+rVV10 single points on the same structures for 1099 steps of smaller fragments without spin. Its barriers differed from our DFT code's by a mean 0.004 eV (0.6% of their mean size), and by at most 0.03."], "outcome": "The top is a saddle that was converged on DFT's forces, with a negative curvature along its mode. DFT relaxations from its two sides gave the structures before and after it. Those could stop at 0.05 eV/Å, so either may be a shelf and no true minimum.", "top_above_the_reactants_eV": {"rev-vdW-DF2": 0.79, "r²SCAN+rVV10": 0.76, "optB88-vdW": 0.87, "RPBE": 0.8, "range": "0.11 eV, 14% of their mean size (0.11 eV without RPBE)"}, "top_above_the_free_molecule_eV": {"rev-vdW-DF2": -2.53, "r²SCAN+rVV10": -3.01, "optB88-vdW": -2.36, "RPBE": -0.82, "range": "2.19 eV, 100% of their mean size (0.65 eV without RPBE)", "signs": "agree"}, "reaction_energy_eV": {"rev-vdW-DF2": 0.12, "r²SCAN+rVV10": 0.04, "optB88-vdW": 0.19, "RPBE": 0.16, "range": "0.15 eV, 118% of their mean size (0.15 eV without RPBE)", "signs": "agree"}, "rates": {"about": "By transition-state theory, at kT/h over the highest in free energy of the top and the two sides, with no tunnelling, diffusion or count of equivalent paths. Where two fragments meet, a constant is per site, and is to be multiplied by both coverages. The adsorbate's atoms vibrate harmonically on a rigid slab, with imaginary modes and those under 50 cm⁻¹ raised to that, which understates the entropy of what is loosely bound.", "°C": [200, 300, 400], "forward": {"rev-vdW-DF2_zero_point_change_to_the_top_eV": -0.14, "rev-vdW-DF2_prefactor_over_the_top_at_300_°C_per_s": "3.0e+12", "log10_rate_constant_per_s": {"rev-vdW-DF2": [5.5, 6.8, 7.7], "r²SCAN+rVV10": [5.8, 7.0, 7.9], "optB88-vdW": [4.7, 6.1, 7.1], "RPBE": [5.4, 6.7, 7.6], "range": [1.1, 0.9, 0.8], "range_without_RPBE": [1.1, 0.9, 0.8]}}, "backward": {"rev-vdW-DF2_zero_point_change_to_the_top_eV": 0.0, "rev-vdW-DF2_prefactor_over_the_top_at_300_°C_per_s": "2.5e+12", "log10_rate_constant_per_s": {"rev-vdW-DF2": [5.3, 6.5, 7.4], "r²SCAN+rVV10": [4.8, 6.1, 7.0], "optB88-vdW": [5.2, 6.4, 7.3], "RPBE": [5.6, 6.8, 7.6], "range": [0.8, 0.7, 0.6], "range_without_RPBE": [0.5, 0.4, 0.4]}}, "from_the_gas": {"about": "Of an ideal gas that is trapped at every collision, and then either leaves or takes this step, on 15 sites a nm².", "collisions_per_site_and_s_at_10_Pa": [8800.0, 8000.0, 7400.0], "log10_chance_per_collision": {"rev-vdW-DF2": [0.0, 0.0, 0.0], "r²SCAN+rVV10": [0.0, 0.0, 0.0], "optB88-vdW": [0.0, 0.0, 0.0], "RPBE": [0.0, -0.1, -0.5], "range": [0.0, 0.1, 0.5], "range_without_RPBE": [0.0, 0.0, 0.0]}}}, "in_rev-vdW-DF2": {"apart": {"CH3NC(CH3)NCH2*": "C to 1 Ir; N to 2 Ir; N to 1 Ir", "CH3NC(CH3)NCH*": "C to 2 Ir; N to 2 Ir; N to 1 Ir", "H*": "H to 1 Ir"}, "along_the_path": {"before": {"eV_against_the_top_on_the_structures_mesh": -0.02, "parting_C1–H2_Å": 1.2, "bonded": "C to 2 Ir; H to 1 Ir; N to 1 Ir (×2)"}, "top": {"eV_against_the_top_on_the_structures_mesh": 0.0, "parting_C1–H2_Å": 1.37, "bonded": "C to 2 Ir; H to 1 Ir; N to 1 Ir (×2)"}, "after": {"eV_against_the_top_on_the_structures_mesh": -0.54, "parting_C1–H2_Å": 2.76, "bonded": "C to 2 Ir; H to 2 Ir; N to 1 Ir (×2)"}}, "at_the_top": {"bonds_to_the_slab_Å": {"C1–Ir(s)": [2.15, 2.19], "H2–Ir(s)": [1.7], "N4–Ir(s)": [2.04], "N10–Ir(s)": [2.08]}, "own_bonds_Å": {"C1–H2": 1.37, "C1–N4": 1.41, "N4–C5": 1.38, "C5–C6": 1.5, "C5–N10": 1.31, "N10–C11": 1.46}, "bader_charge_e": -0.28, "bader_charges_e": {"C1": 0.16, "N4": -1.0, "C5": 1.0, "C6": 0.03, "N10": -1.07, "C11": 0.32}, "work_function_eV": {"clean": 5.75, "with_it": 4.06}, "d_band_centre_of_the_bonded_atoms_when_clean_eV": -2.13, "largest_move_of_a_slab_atom_Å": 0.11, "wavenumbers_cm-1": "423i 78 106 132 161 170 219 262 293 321 354 379 529 563 596 667 693 831 950 993 1007 1046 1082 1113 1126 1213 1281 1350 1375 1406 1415 1434 1441 1537 1847 2915 2951 2959 2971 3006 3028 3048", "structure_Å": "C1 0.00 0.00 1.73; H2 1.35 -0.20 1.81; H3 -0.25 -0.67 2.57; N4 -0.28 1.37 1.92; C5 -1.35 1.69 2.72; C6 -1.19 1.44 4.20; H7 -1.10 2.40 4.74; H8 -0.26 0.89 4.37; H9 -2.03 0.88 4.62; N10 -2.44 2.16 2.17; C11 -3.53 2.66 3.00; H12 -3.28 2.68 4.07; H13 -4.43 2.04 2.83; H14 -3.78 3.68 2.67; Ir(s) -1.30 -0.35 0.06; Ir(s) 1.44 -0.27 0.11; Ir(s) 0.04 2.15 0.05; Ir(s) -2.69 2.13 0.11"}}, "notes": ["No barrier was sought between the gas and its adsorbed state."], "run_times": ["a search for a fragment's poses with the learned potential PET-MAD (110 atoms): 1,101 s on 16 vCPUs (Intel Xeon).", "a search for a step's saddles with the learned potential PET-MAD (110 atoms): 1,124 s on 16 vCPUs (Intel Xeon).", "rev-vdW-DF2 search for a saddle and its ends in our DFT code, with the learned potential PET-MAD choosing the steps (110 atoms): 1,002 s on 16 vCPUs (AMD EPYC).", "rev-vdW-DF2 relaxation of a slab in our DFT code (96 atoms): 58 s on 16 vCPUs (AMD EPYC).", "rev-vdW-DF2 single point on a slab in our DFT code, with a search for lower electronic states, 3 runs (96 to 110 atoms): 37 to 528 s each on 16 vCPUs (AMD EPYC).", "r²SCAN+rVV10 single point on a slab in our DFT code, with a search for lower electronic states, 2 runs (96 to 110 atoms): 276 to 326 s each on 16 vCPUs (AMD EPYC).", "optB88-vdW single point on a slab in our DFT code, with a search for lower electronic states, 2 runs (96 to 110 atoms): 70 to 166 s each on 16 vCPUs (AMD EPYC).", "RPBE single point on a slab in our DFT code, with a search for lower electronic states, 2 runs (96 to 110 atoms): 52 to 80 s each on 16 vCPUs (AMD EPYC).", "searches for saddles and their ends with a learned potential, and not DFT (110 atoms): 27 s on one shared H100.", "rev-vdW-DF2 force constants of an adsorbate by finite differences in our DFT code, 3 runs (110 atoms): 873 to 2,487 s each on 16 vCPUs (AMD EPYC, Intel Xeon)."]}